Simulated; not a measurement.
{"formula": "SrY2Te4", "space_group": "Pnma", "property": "orbital make-up of the electronic states", "method": {"name": "r²SCAN+rVV10, with Löwdin's projections of the states", "program": "our DFT code", "known_error": "In our tests on 61 crystals, our DFT code and VASP agreed within 0.05 eV on a centre and 1 point on a share nine times in ten, but another choice of orbitals often changes a share by 10 to 60% of itself, and typically moves a centre by 0.1 eV, or by 0.3 for an early metal's d and 0.7 for a metal's p."}, "notes": ["Our DFT code projects the states on free atoms' orbitals, made orthogonal by Löwdin's method, and our own script averages over energy, so counts and shares are approximate.", "A shell's centre is the mean energy of the middle 80% of its filled states, over all its element's atoms, and its marks are the means around their 10% and 90% points. Its count includes its share of the bonds, so a formally empty shell has one too.", "Energies are from the valence-band top, and states are counted down to −17 eV. A shell may have gaps between its marks, so its centre is a mean and needn't be a level. Weight in a distant band can pull a mark far out, and the centre too.", "The shares of the highest filled and the lowest empty state are means over any states that are degenerate with them. Those within 0.3 eV can differ, since a flatter band nearby can outweigh that state.", "The rest of the states lies in shells that aren't named, such as most elements' outer s, or in no orbital, as between the atoms. Most metals' empty p shells aren't projected on, so their neighbours' counts and shares take in part of that weight.", "The empty d shell of Sr is projected on for the shares, and not for the counts.", "The d shells of Sr and Y are wide enough to take in part of the neighbours' states, so their weight in the filled states can be too high.", "These states are calculated without spin–orbit coupling, which would split Te 5p.", "The remaining notes are on the crystal's structure and ground state.", "Without spin–orbit coupling, a narrow gap in r²SCAN+rVV10 of a compound of Sb, Te, Hg or Tl can be too wide as well as too narrow.", "With spin–orbit coupling a gap in r²SCAN+rVV10 is usually too narrow, so it needn't be nearer the real one than the gap without."], "caution": "The crystal's structure or ground state is in some doubt; see the notes after the results.", "structure": {"cell": {"a": 13.608, "b": 4.398, "c": 15.959}, "sites": [["Sr", "4c", 0.2405, 0.25, 0.1701], ["Y", "4c", 0.0569, 0.25, 0.3883], ["Y", "4c", 0.0869, 0.25, 0.9063], ["Te", "4c", 0.0957, 0.25, 0.5763], ["Te", "4c", 0.2971, 0.25, 0.8305], ["Te", "4c", 0.371, 0.25, 0.5363], ["Te", "4c", 0.4677, 0.25, 0.2853]], "relaxed_in": "r²SCAN+rVV10", "starting_structure": "a calculated one from the Alexandria database"}, "values": {"filled_shells": {"Y 4d": {"electrons_per_atom": 1.8, "centre_eV": null, "lower_mark_eV": null, "upper_mark_eV": -1.1}, "Te 5s": {"electrons_per_atom": 1.7, "centre_eV": -10.5, "lower_mark_eV": -10.9, "upper_mark_eV": -9.9}, "Te 5p": {"electrons_per_atom": 4.8, "centre_eV": -2.08, "lower_mark_eV": -3.4, "upper_mark_eV": -0.9}}, "shares_within_0.3_eV_of_the_valence_band_top_percent": {"Te 5p": 91, "Y 4d": 5, "Sr 4d": 1, "the rest": 2}, "shares_within_0.3_eV_of_the_conduction_band_bottom_percent": {"Y 4d": 68, "Sr 4d": 18, "Te 5p": 6, "the rest": 8}, "shares_of_the_highest_filled_state_percent": {"Te 5p": 94, "Y 4d": 4, "the rest": 2}, "shares_of_the_lowest_empty_state_percent": {"Y 4d": 68, "Sr 4d": 20, "Te 5p": 3, "the rest": 9}}, "ground_state": {"method": "r²SCAN+rVV10", "program": "our DFT code", "energy_above_hull_meV_per_atom": 0, "magnetic_order": "none"}, "notes_on_the_results": {"notes": ["Part of Y 4d lies far down, among the s bands, which pull its lower mark down to −9.0 eV, and can pull its centre too, which comes out at −2.77 eV, so neither is given as a value.", "The remaining notes are on the crystal's structure and ground state.", "The ground state's band edges weren't searched for again with spin–orbit coupling, so its gap with that may be too wide."]}, "run_times": {"this_property": ["Our DFT code, r²SCAN+rVV10 single point with density of states, 2 runs (28 atoms, 54 k-points, 208-point k-mesh for the density of states): 2.5 to 2.9 min each on 16 vCPUs (AMD EPYC).", "Of these, the runs added for the analysis of the shells (methods run: r²SCAN+rVV10) used 46 vCPU-minutes.", "Of these, the runs added for the analysis of the band edges (methods run: r²SCAN+rVV10) used 40 vCPU-minutes.", "A calculation may also rest on runs that weren't added for it."]}}